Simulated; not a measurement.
{"series": "Loss of Cl from MF2Cl as a radical, in the gas", "what_changes": "the central atom, M", "about": "These values are gathered from the members' own records, and the series may have further members that aren't given here. A pair of members is compared in the methods that have both. The methods disagree on it if two put it in opposite orders, each by more than any stated margin, and it's otherwise too close to tell if one is within that margin. Signs are counted likewise. A percentage is null where the mean size is within the margin. Agreement between methods doesn't show that they're right.", "quantities": [{"quantity": "the reaction's enthalpy at 298 K, in kJ/mol", "methods_and_checks": ["Single points, in Gaussian bases, on PBE0-D3(BJ) structures, with shared vibrational and spin–orbit terms. CCSD(T) is in a triple-zeta basis, with MP2's correction to quadruple zeta. A member may never have been made. The check that follows covers only the members that are marked as within it. On 36 measured main-group bond enthalpies (nearly all to H, halogens or alkyls, and none of them to Ga or In), ωB97M-V is off by a mean of 10 kJ/mol (3.1%), and passes the marks that were set beforehand."], "members": [{"member": "BF2Cl", "ωB97M-V": 518.1, "PBE0-D3(BJ)": 503.2, "r²SCAN-D4": 499.5, "ωB97M(2)": 510.0, "CCSD(T)": 504.9}, {"member": "AlF2Cl", "ωB97M-V": 491.7, "PBE0-D3(BJ)": 471.9, "r²SCAN-D4": 477.6, "ωB97M(2)": 477.9, "CCSD(T)": 482.6}, {"member": "GaF2Cl", "ωB97M-V": 399.3, "PBE0-D3(BJ)": 395.3, "r²SCAN-D4": 396.2, "ωB97M(2)": 399.8, "CCSD(T)": 403.7}, {"member": "InF2Cl", "ωB97M-V": 354.7, "PBE0-D3(BJ)": 345.7, "r²SCAN-D4": 345.9, "ωB97M(2)": 351.1, "CCSD(T)": 348.2}, {"member": "NF2Cl", "ωB97M-V": 149.5, "PBE0-D3(BJ)": 141.2, "r²SCAN-D4": 144.3, "ωB97M(2)": 144.2, "CCSD(T)": 144.1}], "agreement": {"margin": 4.0, "all methods": {"on_each_member's_sign": {"agree": 5, "disagree": 0}, "on_each_pair's_order": {"agree": 10, "disagree": 0}}, "PBE0-D3(BJ) against ωB97M-V": {"on_each_member's_sign": {"agree": 5, "disagree": 0}, "on_each_pair's_order": {"agree": 10, "disagree": 0}, "mean_difference": -11.2, "mean_absolute_difference_as_percent_of_the_mean_size": 2.9, "mean_absolute_difference_in_changes_between_members_as_percent_of_their_mean_size": 4.4}, "r²SCAN-D4 against ωB97M-V": {"on_each_member's_sign": {"agree": 5, "disagree": 0}, "on_each_pair's_order": {"agree": 10, "disagree": 0}, "mean_difference": -9.96, "mean_absolute_difference_as_percent_of_the_mean_size": 2.6, "mean_absolute_difference_in_changes_between_members_as_percent_of_their_mean_size": 4.6}, "ωB97M(2) against ωB97M-V": {"on_each_member's_sign": {"agree": 5, "disagree": 0}, "on_each_pair's_order": {"agree": 10, "disagree": 0}, "mean_difference": -6.06, "mean_absolute_difference_as_percent_of_the_mean_size": 1.6, "mean_absolute_difference_in_changes_between_members_as_percent_of_their_mean_size": 3.8}, "CCSD(T) against ωB97M-V": {"on_each_member's_sign": {"agree": 5, "disagree": 0}, "on_each_pair's_order": {"agree": 10, "disagree": 0}, "mean_difference": -5.96, "mean_absolute_difference_as_percent_of_the_mean_size": 2.0, "mean_absolute_difference_in_changes_between_members_as_percent_of_their_mean_size": 4.4}}}, {"quantity": "the length of the bond that breaks, in Å", "methods_and_checks": ["Relaxed in PBE0-D3(BJ), in the DFT code. On 33 measured gas-phase bond lengths, PBE0-D3(BJ) is off by a mean of 0.009 Å (0.5%), and passes the marks that were set beforehand."], "members": [{"member": "BF2Cl", "PBE0-D3(BJ)": 1.74}, {"member": "AlF2Cl", "PBE0-D3(BJ)": 2.06}, {"member": "GaF2Cl", "PBE0-D3(BJ)": 2.085}, {"member": "InF2Cl", "PBE0-D3(BJ)": 2.278}, {"member": "NF2Cl", "PBE0-D3(BJ)": 1.753}]}]}